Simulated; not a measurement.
{"film": "NiSi", "face": "NiSi(111)", "precursor": "NiCl2", "co_reactants": ["SiH4"], "about": "A calculated cycle of thermal atomic layer deposition (ALD), in growth on one face of the film itself, so it says nothing of nucleation on another material. Its values are calculated, and use a measurement only where they say so. The precursor and the process may never have been tried, and volatility wasn't calculated. * marks an adsorbed species, (g) a gas and (s) a solid. Formulas show which atoms are joined, and no multiple bonds.", "caveat": "In rev-vdW-DF2's tests of this slab with Cl, CO and an adatom, a finer k-mesh than the energies' moved an energy of adsorption by up to 0.01 eV (0.8%), a wider cell (where the site was the same) by 0.009 eV (0.7%), and more held layers by 0.03 eV (2.3%), where the percentages are of those energies' mean size.", "series": ["Thermal ALD on NiSi(111) with SiH4, in which the metal's precursor changes", "Thermal ALD on NiSi(111) from NiCl2, in which the co-reactant changes", "Thermal ALD from NiCl2 and SiH4, in which the film or its face changes"], "conditions": "NiCl2 at 10 Pa for 2 s, then SiH4 at 100 Pa for 10 s, each followed by 5 s in vacuum. Single NiCl2 units are in equilibrium with larger molecules, which are taken to land as such units with no barrier.", "method": {"slab": "The slab was cut from the crystal at rev-vdW-DF2's lattice (a = 5.156, b = 3.364, c = 5.600 Å), and is 8.2 Å thick, with its lowest 57% of atoms held and Ni and Si outermost. In rev-vdW-DF2 it had the lowest surface energy, by only 1 to 3%, of 39 endings of 9 low-index faces that aren't polar, each in its smallest cell, at chemical potentials midway between those of the film's equilibria with its two neighbouring solids.", "dft": "Plane-wave PAW DFT in our DFT code. Each adsorbed fragment and each step was calculated alone on a slab about 11 to 14 Å wide. Learned potentials proposed poses and paths, and rev-vdW-DF2 gave the structures and the adsorbates' harmonic vibrations. r²SCAN+rVV10, optB88-vdW and RPBE are single points on those. optB88-vdW is close kin to rev-vdW-DF2, so their agreement shows little. RPBE has no dispersion, and can leave a molecule unbound on those structures, which acts as a false barrier to its landing, so its kinetics means little for bulky precursors.", "network": "The steps were listed by rule: the loss of each ligand, the scissions of small fragments, chosen transfers of H and of ligands, and the ways to volatile products. A step outside that list may be faster. A metal complex or silane that any of our cycles doses is taken only in the pose in which it lands, even where a step makes it on the face. Some have a form that is lower by 0.2 to about 2 eV, so such a step can be far too slow.", "rates": "Harmonic transition-state theory, on the adsorbates' own modes less a saddle's lowest, with those under 50 cm⁻¹ raised to that, and ideal gases with their full entropy. There's no tunnelling, and equivalent paths count once. Diffusion and a molecule's landing in its adsorbed state are assumed to have no barrier. An atom joins or leaves a solid, with no barrier, as a bare adatom. On a flat face a lone one usually lies well above the solid, so the last ligand may leave more easily at a real step or island. A metal atom can also do so with one of the face's O, as at a kink, and in a further run with one halogen. Either can give etching, which may or may not be real. Where DFT's layers of a compound film's own elements, or of Al or Zn, gather into islands, atoms also pass straight between those and the solids, which can speed etching as well as growth, though a step's values are a lone adatom's. Other atoms first have to leave theirs.", "simulation": "Our own mean-field rate equations, with 15 sites a nm² and nothing fitted to measurements, ran from the clean face for up to 100 cycles. Residues can go on building up for thousands, so even a growth that isn't marked as still changing may later fall, or stop. By-products never return, one with a metal, Si or B but no C or H leaves no faster than its vapour pressure in that functional allows (where it isn't also a reactant, and the calculated solids and 100 Pa of O2 can make it up; RPBE's is often many powers of ten above the others', and can give false etching), and the face keeps its structure. In a cycle, residues stay on top and block the face, and a solid that their chemical potentials favour is only noted. The precursor was also run by itself, on the steps that all its cycles on this face share, and once more with its metal's carbides, nitrides, oxides and phosphides free to grow and one atomic layer of the film within reach. Any carbon of its own can also become graphite, with no barrier, in a third such run, and in no other. In those three its own O, and its N except on a nitride, are crowded as its other fragments are. No other solid has a surface of its own, so the model can miss the growth of an oxide that ends a real window. The cycles ended sooner only where they repeated exactly, or were very slow to integrate. Any others are marked as still changing if their deposit varied by over 5% plus 0.005 atoms a nm² in the last 30, unless they swing. A swing's mean can depend on the time steps. The metal and each calculated compound of the film's two elements can grow, with no barrier to nucleation or to mixing, though a bare metal atom reaches a compound only through its pure solid, and one atomic layer of the earlier film can react in each cycle, or in the whole of a reactant's run by itself. Many windows rest on that depth. Si or B that nothing takes up stays adsorbed, so its dose limits itself by assumption. Bare foreign adatoms that are under 1e-20 a site name no solid, unless the face also holds islands of them, or bare carbon chains.", "crowding": "A fragment's binding weakens as in DFT's layers of it, or of one with the same two or more atoms other than H, and steeply beyond the densest, which a small cell can make too sharp for a large ligand. Any other, and NH3, is raised by the layer's spreading pressure times its van der Waals footprint, and if it's volatile by at most its binding. Any attraction in DFT's layers is left out, unless single atoms gather into islands. A gas with a calculated vapour pressure counts as volatile above 1e-4 Pa, a sharp switch that can itself start or stop the growth. Only this cycle's own layers lend their curves, so another cycle on this face may crowd the same fragment differently. A molecule that may lie on top of the layer takes almost no room, so one that evaporates slowly can pile up past a layer. A metal complex's saddle is raised as its reactants are, and any other by the mean of its two sides. There are no hydrogen bonds between unlike species, so NH3 and H2O are hindered too much. In 5678 of our rev-vdW-DF2 calculations of a fragment or a saddle in a layer of another, made after this rule was chosen, the mean rise was 0.52 eV, and 0.80 eV by this rule, whose mean error was 0.50 eV (77% of the rises' mean size). 40% of those layers were of O, CO, Cl or F, and 75% on pure metals. A full layer can jam, since a step's products need their whole size in it, which can give a false lack of growth. Growth can be very sensitive to those sizes: making one residue 7% smaller cut one cycle's a hundredfold, and giving fragments that differ only in H their own sizes, in place of one, moved some onsets by over 200 K, in several functionals alike. The model also assumes that H crowds only H, that bare metal atoms crowd only each other, that a co-reactant's own O, N, halogen, Si, B, Al or Zn species crowd only each other (but for O beside a halide or oxide precursor), and that all the rest crowd each other. In DFT's layers those groups do crowd each other. The assumption stands in for a real layer's defects and for reactions on top of it, so the groups' amounts can add up to more than a real face holds. One further run has a single group."}, "checks_against_measurements": ["This model missed our pass mark against published processes (70% of each outcome right, and temperatures within 50 K, better than guessing their median and 75% in order). So did an earlier version, whose cases guided its changes. It ran at its own doses, on flat faces, and is fitted to no case, but wasn't built blind to any. Growth counted, self-limited or not, at any temperature that the paper tried, unless one foreign solid stayed favoured. The figures are rev-vdW-DF2's. Its new cases are too few for a pass. Of 6 processes that grew the metal, it grew it in 3, but all of those are just old cases with one more dose. In 6 that grew an oxide or a nitride, it grew no metal, but nothing else either. For 7 precursors, its temperatures of decomposition were a mean 219 K from the published ones (42% of the absolute temperature; +162 K with its sign), or 120 K (23%; +40 K) if their carbon can become graphite, against 85 K for guessing their median. Many of the published ones are only upper bounds, and one is disputed. On the old cases, which are no test of the changes, it grew the metal in 19 of the 24 that did (RPBE in 4, and rev-vdW-DF2 in 2 if every adsorbate crowds every other), and wrongly in 3 of the 11 that didn't. It was off by 78 K (16%; +58 K) in 18 lowest reported temperatures of growth, against 47 K for guessing, and by 267 K (50%; +255 K) in 8 of decomposition, or 126 K (24%; +37 K) with graphite, against 86 K. Temperatures outside 50 to 650 °C count as those ends, and without graphite 9 of the 15 precursors didn't decompose below 650 °C. Most of the processes that grew the metal burn the ligands of Ru, Rh or Ir, and none confirms the model's growth from a chloride, or of a silicide or an aluminide.", "Against the tabulated enthalpies of 26 whole reactions of 12 precursors (halides, carbonyls and RuO₄), for each molecule of precursor, the mean absolute error was 1.57 eV (47% of the mean size) in rev-vdW-DF2, 1.59 (47%) in r²SCAN+rVV10, 1.94 (57%) in optB88-vdW and 1.76 (52%) in RPBE. Every one was too far uphill in every method, so the methods' spread doesn't show this error. VASP repeated three of them in all but RPBE, and was a further 0.05 to 0.36 eV uphill (2% to 13% of the error). In rev-vdW-DF2, 93 differences between them of over 0.3 eV (5.1 on average) were 15% off, and 95% had the right sign. So rev-vdW-DF2 missed our pass mark (0.5 eV and 15%). For 3 that burn two precursors' ligands, the mean absolute error was 5.53 eV (8.9% of the mean size) in rev-vdW-DF2, 4.46 (7.1%) in r²SCAN+rVV10, 5.67 (9.1%) in optB88-vdW and 4.88 (7.8%) in RPBE. So rev-vdW-DF2 missed our pass mark (the same).", "Against 15 barriers of small molecules on Ru, Rh, Ir and NiAl, derived from measurements (three are those of functionals that match molecular beams, one of them RPBE), the mean absolute error was 0.41 eV (46% of the mean size) in rev-vdW-DF2, 0.50 (55%) in r²SCAN+rVV10, 0.35 (39%) in optB88-vdW and 0.16 (18%) in RPBE. On average rev-vdW-DF2 put the 7 from the gas 0.56 eV (77%) too low, the 5 splittings on the surface 0.29 eV (31%) too low and the 3 recombinations 0.28 eV (22%) too high. In rev-vdW-DF2, 29 differences between them of over 0.2 eV (0.87 on average) were 58% off, and 86% had the right sign. So rev-vdW-DF2 missed our pass mark (0.2 eV and 25%, with differences under 50% off and 85% right in sign). RPBE met it. Trends between faces are barely tested. No measured case had a halogen, a precursor or a large ligand, or was on Mo or a silicide.", "Against 9 binding energies of H, O and small molecules on Ru, Rh and Ir, derived from measurements, the mean absolute error was 0.33 eV (29% of the mean size) in rev-vdW-DF2, 0.49 (43%) in r²SCAN+rVV10, 0.33 (29%) in optB88-vdW and 0.29 (25%) in RPBE. In rev-vdW-DF2, all of them were too strong. RPBE's error is mostly that of NH₃ and two alkanes, which it binds too weakly or not at all. In rev-vdW-DF2, 7 differences between them of over 0.2 eV (0.61 on average) were 25% off, and 100% had the right sign. So rev-vdW-DF2 missed our pass mark (0.2 eV and 25%, with differences under 50% off and 85% right in sign). Trends between faces are barely tested. No measured case had a halogen, a precursor or a large ligand, or was on Mo or a compound."], "this_network": {"fragments": 23, "steps": {"with a saddle": 30, "dropped, since a fragment of theirs falls apart by itself": 1}, "layers": 7}, "how_steps_are_given": "Each functional's list is the reaction energy and the barrier (electronic, in eV), and log10 of the rate constant per second at 200, 300 and 400 °C. All are for the bare face, and count from reactants that lie apart, so crowding changes them. A rate is the constant times each reactant's coverage, and a landing's is for one site at its dose's pressure. The bonds and the prefactor are rev-vdW-DF2's, and the prefactor goes with the electronic barrier at 300 °C. The lists of fastest steps rank only scissions, chosen transfers and desorption, and not additions or most other reverse steps, which may be faster.", "cycle": {"simulation": "rev-vdW-DF2's at 225 °C", "outcome": "self-limited growth; a dose converts or removes nearly all of the main solid within reach, so the amounts may depend on that assumed depth", "its last cycle's balance for each Ni atom, to two figures, without traces but with side reactions, which an endless supply of gas can make huge": "0.34 [NiCl2]2(g) + 0.31 NiCl2(g) + 1.5 SiH4(g) → 0.15 NiSi2(s) + 0.85 NiSi(s) + 0.18 SiCl4(g) + 0.12 SiCl2(g) + 0.078 SiH3Cl(g) + 0.39 Cl2(g) + 2.9 H2(g) + 0.16 HCl(g)", "doubt": "For its gases to leave at 225 °C, the model's crowding has to weaken their binding: Cl2's by at least 3.2 eV. On a real face they may stay, or react in another way.", "route": "One closed route along that cycle's net flows, for one unit of NiSi. Others run beside it, so its net reaction needn't be the balance.", "net": {"reaction": "1/2 [NiCl2]2(g) + 3/2 SiH4(g) → NiSi(s) + 1/2 SiCl4(g) + 3 H2(g)", "electronic energy, and free energy at 200, 300 and 400 °C with each gas at 1 bar, in eV": {"rev-vdW-DF2": [-3.68, -4.23, -4.33, -4.43], "r²SCAN+rVV10": [-3.33, -3.88, -3.98, -4.08], "optB88-vdW": [-3.41, -3.96, -4.06, -4.17], "RPBE": [-2.94, -3.49, -3.59, -3.69]}, "agreement": "The functionals agree on the sign at 300 °C, where they differ by up to 0.74 eV, or 19% of its mean size.", "by_other_methods": {"about": "Enthalpy at 298 K, partly from measurement. The gases and the solid's free atoms are in each method, in Gaussians, with rev-vdW-DF2's vibrations. The atoms condense by their elements' measured enthalpies of sublimation (CRC Handbook, 2000), and a compound forms from its elements in rev-vdW-DF2. It has no spin–orbit coupling, whose lowering of a heavy atom would put deposition further downhill. No rate or simulation uses it. Against the tabulated enthalpies of 12 reductions of gaseous halides and oxides by H₂, the mean absolute error was 0.46 eV (20% of the mean size) in ωB97M-V, 0.55 (23%) in ωB97M(2) and 0.35 (15%) in CCSD(T). So ωB97M-V missed our pass mark (0.5 eV and 15%). On the 26 reactions by which the slabs' methods were checked, the mean absolute error was 0.72 eV (21% of the mean size) in ωB97M-V, 0.85 (25%) in ωB97M(2) and 0.32 (9.4%) in CCSD(T). On the 3 that burn ligands, the mean absolute error was 1.68 eV (2.7% of the mean size) in ωB97M-V, 1.68 (2.7%) in ωB97M(2) and 0.32 (2.1%) in CCSD(T) (on the 1 that gave a value). No scored case had Rh or Ir. The double hybrid ωB97M(2) can break down on Ni and Co complexes: it gives 4.0 eV for Ni(CO)4 → Ni + 4 CO, over twice CCSD(T)'s 1.9. No scored case had Co.", "enthalpy_at_25_°C_eV": {"ωB97M-V": -3.34, "ωB97M(2)": -3.14}}}, "doses": [{"dose": "NiCl2", "sum": "1/2 [NiCl2]2(g) + 1/2 SiCl* → 1/4 NiCl2* + 3/4 Ni* + 1/2 SiCl4(g)", "steps": [{"step": "[NiCl2]2(g) → 2 NiCl2*", "times": "1/2", "rev-vdW-DF2": [-7.21, 0.0, 3.5, 2.4, 1.1], "r²SCAN+rVV10": [0.0], "optB88-vdW": [-7.01, 0.0, 3.4, 2.2, 0.9], "RPBE": [-5.23, 0.0, 0.0, -1.1, -2.0]}, {"step": "NiCl2* → NiCl* + Cl*, with no saddle by assumption", "times": "3/4", "note": "Many starts of NiCl2* fell apart as they relaxed on the learned potential PET-MAD, so the simulation lets it split and rejoin with no saddle, beside any path that has one. DFT didn't test that.", "reaction_energy_eV": {"rev-vdW-DF2": -0.75, "r²SCAN+rVV10": -0.78, "optB88-vdW": -0.76, "RPBE": -0.87}}, {"step": "NiCl* → Ni* + Cl*", "times": "3/4", "rev-vdW-DF2": [-0.16, 0.71, 5.0, 6.3, 7.2], "r²SCAN+rVV10": [-0.16, 0.83, 3.7, 5.3, 6.3], "optB88-vdW": [-0.19, 0.61, 6.0, 7.2, 8.0], "RPBE": [-0.22, 0.57, 6.5, 7.5, 8.3], "bonds_at_the_saddle": "Ni–Cl 3.47 Å", "log10_prefactor": 12.6}, {"step": "SiCl* + Cl* → SiCl2*", "times": "1/2", "rev-vdW-DF2": [0.84, 1.19, -0.3, 1.9, 3.4], "r²SCAN+rVV10": [1.06, -2.5, 0.1, 1.9], "optB88-vdW": [0.74, 1.2, -0.4, 1.8, 3.4], "RPBE": [0.78, 1.32, -1.7, 0.7, 2.4], "bonds_at_the_saddle": "Cl–Si 2.42 Å", "log10_prefactor": 12.3}, {"step": "SiCl2* + Cl* → SiCl3*", "times": "1/2", "rev-vdW-DF2": [0.62, 0.77, 4.4, 5.8, 6.8], "r²SCAN+rVV10": [0.7, 0.87, 3.4, 5.0, 6.1], "optB88-vdW": [0.57, 0.78, 4.3, 5.7, 6.7], "RPBE": [0.89, 3.2, 4.8, 6.0], "bonds_at_the_saddle": "Si–Cl 2.98 Å", "log10_prefactor": 12.6}, {"step": "SiCl3* + Cl* → SiCl4*", "times": "1/2", "rev-vdW-DF2": [1.53, 2.05, -9.3, -5.5, -2.8], "r²SCAN+rVV10": [1.67, 2.28, -11.7, -7.5, -4.5], "optB88-vdW": [1.53, 2.07, -9.5, -5.7, -3.0], "RPBE": [1.28, 2.09, -9.7, -5.8, -3.1], "bonds_at_the_saddle": "Si–Cl 2.13 Å", "log10_prefactor": 12.5}, {"step": "SiCl4* → SiCl4(g)", "times": "1/2", "rev-vdW-DF2": [0.41, 0.41, 12.0, 12.5, 12.9], "r²SCAN+rVV10": [0.44, 0.44, 11.7, 12.3, 12.7], "optB88-vdW": [0.52, 0.52, 10.8, 11.5, 12.0], "RPBE": [-0.24, 0.0, 13.0, 13.1, 13.1], "log10_prefactor": 16.1}]}, {"dose": "SiH4", "sum": "1/4 NiCl2* + 3/4 Ni* + 3/2 SiH4(g) → NiSi(s) + 3 H2(g) + 1/2 SiCl*", "steps": [{"step": "NiCl2* → NiCl* + Cl*, with no saddle by assumption", "times": "1/4", "values": "as above"}, {"step": "SiH4(g) → SiH4*", "times": "3/2", "rev-vdW-DF2": [-0.27, 0.0, 5.2, 5.1, 5.1], "r²SCAN+rVV10": [-0.28, 0.0, 5.2, 5.1, 5.1], "optB88-vdW": [-0.31, 0.0, 5.2, 5.1, 5.1], "RPBE": [0.13, 0.13, 2.6, 3.0, 3.4]}, {"step": "NiCl* → Ni* + Cl*", "times": "1/4", "values": "as above"}, {"step": "SiH4* → SiH3* + H*", "times": "3/2", "rev-vdW-DF2": [-1.21, 0.2, 9.3, 9.7, 9.9], "r²SCAN+rVV10": [-1.43, 0.15, 9.8, 10.1, 10.3], "optB88-vdW": [-1.19, 0.25, 8.8, 9.2, 9.5], "RPBE": [-1.19, 0.25, 8.8, 9.2, 9.5], "bonds_at_the_saddle": "Si–H 1.55 Å", "log10_prefactor": 11.4}, {"step": "SiH3* → SiH2* + H*", "times": "3/2", "rev-vdW-DF2": [-0.44, 0.41, 8.4, 9.1, 9.5], "r²SCAN+rVV10": [-0.56, 0.31, 9.4, 9.9, 10.3], "optB88-vdW": [-0.39, 0.54, 7.0, 7.9, 8.6], "RPBE": [-0.4, 0.5, 7.4, 8.2, 8.8], "bonds_at_the_saddle": "Si–H 2.18 Å", "log10_prefactor": 12.6}, {"step": "SiH2* → SiH* + H*", "times": "3/2", "rev-vdW-DF2": [-0.92, 0.3, 9.6, 10.0, 10.4], "r²SCAN+rVV10": [-1.16, 0.25, 10.1, 10.5, 10.8], "optB88-vdW": [-0.81, 0.41, 8.3, 9.0, 9.5], "RPBE": [-0.87, 0.34, 9.1, 9.6, 10.0], "bonds_at_the_saddle": "Si–H 1.81 Å", "log10_prefactor": 12.7}, {"step": "SiH* → Si* + H*", "times": "3/2", "rev-vdW-DF2": [-0.28, 0.56, 7.5, 8.5, 9.2], "r²SCAN+rVV10": [-0.32, 0.56, 7.5, 8.5, 9.2], "optB88-vdW": [-0.27, 0.62, 6.9, 8.0, 8.8], "RPBE": [-0.26, 0.6, 7.1, 8.2, 8.9], "bonds_at_the_saddle": "Si–H 2.02 Å", "log10_prefactor": 13.5}, {"step": "2 H* → H2*", "times": "3", "rev-vdW-DF2": [1.15, 1.33, -0.4, 2.0, 3.7], "r²SCAN+rVV10": [1.43, 1.52, -2.3, 0.4, 2.3], "optB88-vdW": [1.15, 1.39, -1.0, 1.5, 3.2], "RPBE": [1.08, 1.35, -0.6, 1.8, 3.5], "bonds_at_the_saddle": "H–H 0.88 Å", "log10_prefactor": 13.7}, {"step": "H2* → H2(g)", "times": "3", "rev-vdW-DF2": [0.07, 0.07, 10.9, 10.9, 10.8], "r²SCAN+rVV10": [0.06, 0.06, 11.0, 11.0, 10.9], "optB88-vdW": [0.08, 0.08, 10.7, 10.7, 10.7], "RPBE": [-0.02, 0.0, 11.8, 11.6, 11.4], "log10_prefactor": 11.5}, {"step": "Ni* → Ni(s)", "reaction_energy_eV": {"rev-vdW-DF2": 0.51, "r²SCAN+rVV10": 0.51, "optB88-vdW": 0.49, "RPBE": 0.59}}, {"step": "1/2 Ni(s) + Si* → 1/2 NiSi2(s)", "times": "2", "reaction_energy_eV": {"rev-vdW-DF2": -0.02, "r²SCAN+rVV10": 0.07, "optB88-vdW": -0.04, "RPBE": 0.0}}, {"step": "NiSi2(s) → NiSi(s) + Si*", "reaction_energy_eV": {"rev-vdW-DF2": -0.47, "r²SCAN+rVV10": -0.5, "optB88-vdW": -0.44, "RPBE": -0.46}}, {"step": "Cl* + Si* → SiCl*", "times": "1/2", "rev-vdW-DF2": [0.37, 1.02, 3.3, 4.6], "r²SCAN+rVV10": [0.43, 1.06, 1.0, 3.0, 4.3], "optB88-vdW": [0.37, 1.09, 0.7, 4.1], "RPBE": [0.32, 1.08, 0.8, 2.8, 4.2], "bonds_at_the_saddle": "Si–Cl 2.78 Å", "log10_prefactor": 12.3}]}]}, "competing_reactions": {"fastest_steps_of_each_reactant_and_ligand": {"NiCl2*": [{"step": "NiCl2* → NiCl* + Cl*, with no saddle by assumption", "values": "as above"}, {"step": "NiCl2* → NiCl* + Cl*", "rev-vdW-DF2": [-0.75, 0.2, 10.4, 10.8, 11.1], "r²SCAN+rVV10": [-0.78, 0.25, 9.9, 10.4, 10.7], "optB88-vdW": [-0.76, 0.21, 10.3, 10.7, 11.0], "RPBE": [-0.87, 0.18, 10.6, 11.0, 11.2], "bonds_at_the_saddle": "Ni–Cl 2.62 Å", "log10_prefactor": 12.6}, {"step": "NiCl2* + SiH3* → NiCl* + SiH3Cl*", "note": "In DFT further bonds parted beyond its top.", "rev-vdW-DF2": [7.3, 8.5, 9.1], "r²SCAN+rVV10": [0.74, 0.74, 5.6, 7.1, 8.2], "optB88-vdW": [0.54, 0.54, 7.8, 8.6, 9.0], "RPBE": [0.4, 0.44, 7.6, 8.3, 8.8], "bonds_at_the_saddle": "Ni–Cl 2.27 Å, Cl–Si 2.77 Å", "log10_prefactor": 13.6}, {"step": "NiCl2* → NiCl2(g)", "rev-vdW-DF2": [4.15, 4.15, -26.4, -18.8, -13.5], "r²SCAN+rVV10": [4.05, 4.05, -25.4, -18.0, -12.8], "optB88-vdW": [4.03, 4.03, -25.1, -17.8, -12.7], "RPBE": [2.95, 2.95, -13.6, -8.3, -4.6], "log10_prefactor": 17.6}], "SiH4*": [{"step": "SiH4* → SiH4(g)", "rev-vdW-DF2": [0.27, 0.27, 11.3, 11.6, 11.8], "r²SCAN+rVV10": [0.28, 0.28, 11.2, 11.5, 11.7], "optB88-vdW": [0.31, 0.31, 10.9, 11.3, 11.5], "RPBE": [-0.13, 0.0, 13.0, 13.1, 13.1], "log10_prefactor": 14.0}, {"step": "SiH4* → SiH3* + H*", "values": "as above"}, {"step": "SiH4* + Cl* → SiH3* + HCl*", "note": "Its top is the highest of several saddles.", "rev-vdW-DF2": [0.68, 1.29, -1.8, 0.4, 2.0], "r²SCAN+rVV10": [0.73, 1.31, -2.0, 0.3, 1.8], "optB88-vdW": [0.73, 1.46, -1.1, 0.7], "RPBE": [0.62, 1.43, -3.3, -0.8, 0.9], "bonds_at_the_saddle": "Si–H 2.05 Å, H–Cl 1.66 Å", "log10_prefactor": 11.8}]}, "the_precursor_alone": {"about": "One dose and purge of the precursor on the clean face at 400 °C, in rev-vdW-DF2's simulation.", "gases_given_off_less_taken_up_per_nm2": {"NiCl2(g)": -32, "Cl2(g)": 17, "SiCl4(g)": 6.2, "[NiCl2]2(g)": -0.13, "SiCl2(g)": 0.024}, "left_on_each_nm2": {"Ni*": 7.8, "NiCl2*": 0.92}, "doubt": "For its gases to leave at 400 °C, the model's crowding has to weaken their binding: Cl2's by at least 2.6 eV. On a real face they may stay, or react in another way.", "one_of_its_routes": "NiCl2(g) → Ni* + Cl2(g)", "steps": [{"step": "NiCl2(g) → NiCl2*", "rev-vdW-DF2": [-4.15, 0.0, 3.4, 3.8, 3.8], "r²SCAN+rVV10": [-4.05, 0.0, 3.2, 3.8, 3.8], "optB88-vdW": [-4.03, 0.0, 3.5, 3.8, 3.8], "RPBE": [-2.95, 0.0, 3.9, 3.8, 3.8]}, {"step": "NiCl2* → NiCl* + Cl*, with no saddle by assumption", "values": "as above"}, {"step": "NiCl* → Ni* + Cl*", "values": "as above"}, {"step": "2 Cl* → Cl2(g)", "note": "No minimum was found for Cl2*, whose pieces stand for it.", "rev-vdW-DF2": [4.84, 4.84, -35.6, -26.7, -20.6], "r²SCAN+rVV10": [5.34, 5.34, -40.9, -31.1, -24.3], "optB88-vdW": [4.91, 4.91, -36.3, -27.3, -21.0], "RPBE": [4.3, 4.3, -29.9, -22.0, -16.5], "log10_prefactor": 15.8}]}, "by_thermodynamics": {"about": "Each reactant's most favourable overall reaction by itself or with the film, whatever its rate, among the calculated solids and this network's gases, by rev-vdW-DF2's free energy at 300 °C.", "NiCl2": {"reaction": "2 NiSi(s) + NiCl2(g) → 3/2 Ni2Si(s) + 1/2 SiCl4(g)", "electronic energy, and free energy at 200, 300 and 400 °C with each gas at 1 bar, in eV": {"rev-vdW-DF2": [-3.32, -2.82, -2.72, -2.62], "r²SCAN+rVV10": [-3.12, -2.62, -2.52, -2.42], "optB88-vdW": [-3.21, -2.71, -2.61, -2.51], "RPBE": [-2.79, -2.29, -2.2, -2.1]}, "agreement": "The functionals agree on the sign at 300 °C, where they differ by up to 0.52 eV, or 21% of its mean size."}, "SiH4": {"reaction": "NiSi(s) + SiH4(g) → NiSi2(s) + 2 H2(g)", "electronic energy, and free energy at 200, 300 and 400 °C with each gas at 1 bar, in eV": {"rev-vdW-DF2": [-0.23, -0.75, -0.85, -0.95], "r²SCAN+rVV10": [-0.29, -0.81, -0.91, -1.01], "optB88-vdW": [-0.08, -0.61, -0.7, -0.8], "RPBE": [-0.02, -0.54, -0.64, -0.74]}, "agreement": "The functionals agree on the sign at 300 °C, where they differ by up to 0.27 eV, or 35% of its mean size."}}, "decomposition_in_the_gas": {"method": "Single points in Gaussian bases in our DFT code, on PBE0-D3(BJ) structures, for the single steps that a search with the learned potential OrbMol-v2 found likeliest. Saddles have transition-state theory's rates, and bonds that break without one a ceiling, from rejoining at every collision. The rates are for 10 Pa of the vapour in 100 Pa of N2, and are forward ones alone, so less is lost where the products rejoin. Surfaces, chains and routes of several steps aren't counted, and can be far faster. Against 5 measured rates of silanes' and aluminium alkyls' eliminations at high pressure, the rates were off by a mean factor of 18.1 in ωB97M-V, 19.8 in PBE0-D3(BJ) and 86.0 in r²SCAN-D4. As free-energy barriers, in ωB97M-V, 8 differences between them of over 0.2 eV (0.68 on average) were 29% off, and 100% had the right sign. So ωB97M-V missed our pass mark (tenfold, with differences under 50% off and 85% right in sign). No transition metal's rate was checked, nor the slowing at low pressure. These rates aren't in the simulation.", "NiCl2": {"fastest_at_400_°C": "NiCl2 → NiCl + Cl", "doubts": ["These are the rates of the route through single NiCl2 alone, and neither the vapour's rate nor a ceiling on it: at 300 °C it's mostly oligomers, which may decompose far faster by themselves."], "log10 of the calculated channels' forward rate per second at 200, 300 and 400 °C": {"ωB97M-V": [-29.8, -21.9, -16.8], "PBE0-D3(BJ)": [-31.4, -23.2, -17.9], "r²SCAN-D4": [-35.1, -26.2, -20.6], "ωB97M(2)": [-28.6, -20.9, -16.0], "CCSD(T)": [-32.5, -24.1, -18.7]}, "notes_on_the_results": {"doubts": ["The splitting of Ni2Cl4 isn't counted as decomposition. In ωB97M-V, under 0.1% of the formula units in 10 Pa are single NiCl2 at 100 °C, and 96.7% at 400 °C. The total lacks their reactions with each other, and the oligomers' own channels."]}}, "SiH4": {"fastest_at_400_°C": "SiH4 → SiH2 + H2", "doubts": ["This molecule is one of the check's. At 837 °C and high pressure, ωB97M-V's rate for single molecules is 7.4 times too slow."], "log10 of the calculated channels' forward rate per second at 200, 300 and 400 °C": {"ωB97M-V": [-13.9, -9.4, -6.3], "PBE0-D3(BJ)": [-14.8, -10.2, -6.9], "r²SCAN-D4": [-15.2, -10.5, -7.2], "ωB97M(2)": [-14.9, -10.2, -7.0], "CCSD(T)": [-14.4, -9.8, -6.7]}}}}, "simulated_growth": {"about": "Simulated every 25 °C. Growth is the metal's atoms a nm² in the last cycle, and counts from 0.15. It's unlimited, as in chemical vapour deposition, if it's over 30 or if a dose of the precursor by itself still deposits over a quarter as much after 200 to 1,900 s of it, on the shared steps, which lack any traps or routes that this cycle's add. That deposit may then still be changing, by tenfold or more. What one reactant deposits otherwise is named at about that share, and etching is a net loss of the metal. Such rates assume an endless supply of gas. Self-limited growth needn't be saturated, since the cycle may clear the residues that stop a reactant by itself. A window is where growth is self-limited, the metal's share of the deposit is within 9 at.% of the film's, the precursor doesn't go on depositing with its residues, and no foreign solid is named. One is named only if it's favoured at the end of every dose (in unlimited growth, of the precursor's), among the elements and the incomplete set of compounds, nearly all binary, that were calculated. The face also has to hold over one atom a nm² of each of its foreign elements, even if only in whole ligands, so a solid may be favoured within a window too. Of several, the one that gains most for each of its atoms is named, though another may be more stable. Where the cycles swing, and no solid passes that test in all of them, one that passes it in over half of them is named. All four functionals put every checked deposition from a halide, a carbonyl or RuO4 too far uphill, by about half of its enthalpy's mean size, so a lack of growth, or etching, may be false even where they agree.", "doubt": "At 200 to 225 °C in rev-vdW-DF2; 200 °C in optB88-vdW; 425 to 450 and 575 to 625 °C in RPBE the deposit's ratio of Si to Ni is over an eighth off 1, so some or all of it is another silicide or the metal, though it counts as NiSi. For this halide the functionals may err downhill. rev-vdW-DF2's enthalpy of NiCl2(g) → Ni(s) + Cl2(g) at 25 °C is 0.29 eV, 63% under CCSD(T)'s 0.78 (which uses the metal's measured sublimation), and optB88-vdW's is near it. So their growth, above all by the precursor alone, may be false or begin too cold. Any metal from the precursor by itself grows at this compound face's rates, though it would soon cover the face, so such growth may be false. In rev-vdW-DF2 NiCl2's dose is over 10,000 times its vapour pressure at 50 to 275 °C, so it would probably just condense there. The model doesn't let it, so any growth there may be false. At 200 °C in optB88-vdW the cycles don't settle, but swing, and their mean is given. Such swings need the model's uniform layer, and may not be real. In rev-vdW-DF2 at 200 to 400 °C a dose converts or removes nearly all of the main solid in the one layer within reach, so with a deeper reach it might go on. Whether rev-vdW-DF2 has a window rests on which adsorbates are assumed to crowd each other.", "rev-vdW-DF2": {"outcomes": {"50 to 100 °C": "no growth of NiSi, with solid NiCl2 favoured", "125 °C": "self-limited growth, off the film's composition, with solid NiCl2 favoured", "150 to 175 °C": "self-limited growth, off the film's composition", "250 °C": "self-limited growth, off the film's composition; a dose converts or removes nearly all of the main solid within reach, so the amounts may depend on that assumed depth", "275 to 300 °C": "unlimited growth, off the film's composition, with solid NiCl2 favoured; a dose converts or removes nearly all of the main solid within reach, so the amounts may depend on that assumed depth", "325 to 650 °C": "unlimited growth, off the film's composition; a dose converts or removes nearly all of the main solid within reach, so the amounts may depend on that assumed depth"}, "°C": [100, 150, 200, 250, 300, 350, 400], "Ni in a cycle": [0.13, 1.2, 9.0, 28, 41, 44, 48], "Si in a cycle": [0.02, 0.47, 7.0, 55, 83, 87, 96], "Ni from the precursor alone": [0.026, 0.023, 0.59, 3.0, 6.7, 11, 16], "at_100_°C_where_the_cycles_give_no_growth": {"left_on_each_nm2": {"Ni*": 7.8, "NiCl2*": 4.8, "SiCl3*": 3.3, "H*": 0.99}, "most_limiting_step": "SiH4* → SiH3* + H*, in the dose and purge of SiH4. Its barrier on the bare face is 0.20 eV. Made ten times faster both ways, it raises the growth a few cycles later from 0.13 to 0.31, the most of 14 tried that pile up no residue. Over the last 20 of 200 more cycles the mean growth is 0.31 with that haste, and 0.13 without."}}, "r²SCAN+rVV10": {"outcomes": {"50 to 150 °C": "no growth of NiSi, with solid NiCl2 favoured", "175 °C": "self-limited growth, off the film's composition, with solid NiCl2 favoured", "200 to 225 °C": "self-limited growth, off the film's composition", "250 °C": "self-limited growth, off the film's composition; a dose converts or removes nearly all of the main solid within reach, so the amounts may depend on that assumed depth", "275 °C": "self-limited growth; a dose converts or removes nearly all of the main solid within reach, so the amounts may depend on that assumed depth", "300 to 450 °C": "self-limited growth, off the film's composition; a dose converts or removes nearly all of the main solid within reach, so the amounts may depend on that assumed depth", "475 to 650 °C": "unlimited growth, off the film's composition; a dose converts or removes nearly all of the main solid within reach, so the amounts may depend on that assumed depth"}, "°C": [100, 150, 200, 250, 300, 350, 400], "Ni in a cycle": [0, 0.086, 1.9, 7.2, 14, 27, 26], "Si in a cycle": [0, 0.042, 0.95, 5.0, 28, 54, 51], "Ni from the precursor alone": [0, 0, 0, -0.012, 0.0057, 0, 0], "still_changing_in_the_last_cycle": "100 °C", "at_150_°C_where_the_cycles_give_no_growth": {"left_on_each_nm2": {"NiCl2*": 4.4, "SiCl3*": 3.3, "H*": 2.6}, "most_limiting_step": "NiCl2* + H* → NiCl* + HCl*, in the dose and purge of SiH4. Its barrier on the bare face is 1.37 eV. Made ten times faster both ways, it raises the growth a few cycles later from 0.086 to 0.57, the most of 18 tried that pile up no residue. Over the last 20 of 200 more cycles the mean growth is 0.57 with that haste, and 0.086 without."}}, "optB88-vdW": {"outcomes": {"50 to 125 °C": "no growth of NiSi, with solid NiCl2 favoured", "150 °C": "self-limited growth, off the film's composition, with solid NiCl2 favoured", "175 °C": "self-limited growth, off the film's composition", "200 to 225 °C": "self-limited growth; a dose converts or removes nearly all of the main solid within reach, so the amounts may depend on that assumed depth", "250 to 275 °C": "self-limited growth, off the film's composition; a dose converts or removes nearly all of the main solid within reach, so the amounts may depend on that assumed depth", "300 °C": "unlimited growth, off the film's composition, with solid NiCl2 favoured; a dose converts or removes nearly all of the main solid within reach, so the amounts may depend on that assumed depth", "325 to 650 °C": "unlimited growth, off the film's composition; a dose converts or removes nearly all of the main solid within reach, so the amounts may depend on that assumed depth"}, "°C": [100, 150, 200, 250, 300, 350, 400], "Ni in a cycle": [0.015, 0.19, 7.0, 19, 31, 32, 44], "Si in a cycle": [0, 0.021, 5.6, 27, 61, 64, 88], "Ni from the precursor alone": [0, 0.0091, 0.068, 0.3, 0.74, 2.3], "where_the_layer_swings_from_cycle_to_cycle_so_that_the_last_ones'_mean_is_given": "200 °C", "at_125_°C_where_the_cycles_give_no_growth": {"left_on_each_nm2": {"Ni*": 6.9, "NiCl2*": 4.5, "SiCl3*": 3.3, "H*": 0.12}, "most_limiting_step": "SiH4* → SiH3* + H*, in the dose and purge of SiH4. Its barrier on the bare face is 0.25 eV. Made ten times faster both ways, it raises the growth a few cycles later from 0.072 to 0.22, the most of 11 tried that pile up no residue. Over the last 20 of 200 more cycles the mean growth is 0.22 with that haste, and 0.072 without."}}, "RPBE": {"outcomes": {"50 to 150 °C": "no growth of NiSi", "175 °C": "self-limited growth, off the film's composition", "200 to 400 °C": "self-limited growth, off the film's composition; a dose converts or removes nearly all of the main solid within reach, so the amounts may depend on that assumed depth", "425 to 625 °C": "self-limited growth; a dose converts or removes nearly all of the main solid within reach, so the amounts may depend on that assumed depth", "650 °C": "self-limited growth, off the film's composition; a dose converts or removes nearly all of the main solid within reach, so the amounts may depend on that assumed depth"}, "°C": [100, 150, 200, 250, 300, 350, 400], "Ni in a cycle": [0, 0.034, 1.5, 3.4, 5.3, 6.9, 7.9], "Si in a cycle": [0, 0.013, 0.7, 1.7, 2.6, 3.8, 5.3], "Ni from the precursor alone": [0, -0.022, -0.045, -0.03, 0, 0, 0], "still_changing_in_the_last_cycle": "150 °C", "at_150_°C_where_the_cycles_give_no_growth": {"left_on_each_nm2": {"NiCl*": 4.7, "SiCl3*": 3.2}, "most_limiting_step": "SiH4* → SiH3* + H*, in the dose and purge of SiH4. Its barrier on the bare face is 0.25 eV. Made ten times faster both ways, it raises the growth a few cycles later from 0.035 to 0.51, the most of 10 tried that pile up no residue. Over the last 20 of 200 more cycles the mean growth is 0.44 with that haste, and 0.047 without."}}, "rev-vdW-DF2, if every adsorbate crowds every other": {"50 to 150 °C": "no growth of NiSi, with solid NiCl2 favoured", "175 °C": "no growth of NiSi", "200 to 300 °C": "unlimited growth, off the film's composition, with solid NiCl2 favoured", "325 to 650 °C": "unlimited growth, off the film's composition"}, "rev-vdW-DF2, if a metal atom can join or leave the film with one halogen, as at a kink": {"50 to 100 °C": "no growth of NiSi, with solid NiCl2 favoured", "125 °C": "self-limited growth, off the film's composition, with solid NiCl2 favoured", "150 °C": "self-limited growth, off the film's composition", "175 °C": "self-limited growth, off the film's composition; a dose converts or removes nearly all of the main solid within reach, so the amounts may depend on that assumed depth", "200 to 225 °C": "self-limited growth; a dose converts or removes nearly all of the main solid within reach, so the amounts may depend on that assumed depth", "250 to 300 °C": "unlimited growth, off the film's composition, with solid NiCl2 favoured; a dose converts or removes nearly all of the main solid within reach, so the amounts may depend on that assumed depth", "325 to 650 °C": "unlimited growth, off the film's composition; a dose converts or removes nearly all of the main solid within reach, so the amounts may depend on that assumed depth"}}, "one_simulated_cycle": {"about": "Cycle 22 of rev-vdW-DF2's simulation at 225 °C, on each nm². Only the largest amounts are given.", "doses": [{"dose": "NiCl2", "gases_given_off_less_taken_up": {"Cl2(g)": 7.5, "[NiCl2]2(g)": -6.5, "NiCl2(g)": -5.9, "SiCl4(g)": 3.4, "SiCl2(g)": 0.61, "HCl(g)": 0.56}, "left_after_its_purge": {"Ni*": 6.4, "NiCl2*": 4.2, "SiCl3*": 3.1}, "change_in_solids": {"NiSi(s)": -5.9, "Ni3Si(s)": 4.0, "NiSi2(s)": -1.1, "Ni31Si12(s)": 0.099, "Ni(s)": 0.029}}, {"dose": "SiH4", "gases_given_off_less_taken_up": {"H2(g)": 54, "SiH4(g)": -29, "HCl(g)": 2.4, "SiCl2(g)": 1.8, "SiH3Cl(g)": 1.5}, "left_after_its_purge": {"Cl*": 4.8, "SiCl2*": 1.9, "SiCl*": 1.8, "Si*": 0.69, "H*": 0.56}, "change_in_solids": {"NiSi(s)": 22, "Ni3Si(s)": -4.0, "NiSi2(s)": 4.0, "Ni31Si12(s)": -0.099, "Ni(s)": -0.029}}]}, "simulated_window_up_to_400_°C": {"rev-vdW-DF2": "200 to 225 °C", "r²SCAN+rVV10": "275 °C", "optB88-vdW": "200 to 225 °C", "RPBE": "none", "agreement": "The functionals disagree on whether there is one.", "rev-vdW-DF2, if every adsorbate crowds every other": "none", "rev-vdW-DF2, if a metal atom can join or leave the film with one halogen, as at a kink": "200 to 225 °C", "caveat": "Within rev-vdW-DF2's window, a long dose of the precursor by itself favours solid NiCl2. So it would condense at this pressure.", "solids_within_a_cycle": "At 225 °C rev-vdW-DF2 favours solid NiCl2 after NiCl2, by 0.18 eV an atom. The model keeps such atoms on top, for another dose to remove, so a real film may be less pure, or that solid.", "self-limited growth, without the window's other conditions": {"rev-vdW-DF2": "125 to 250 °C", "r²SCAN+rVV10": "175 to 400 °C", "optB88-vdW": "150 to 275 °C", "RPBE": "175 to 400 °C"}}}